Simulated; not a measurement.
{"formula": "Sc", "space_group": "P6_3/mmc", "property": "the elastic constants, and the bulk, shear and Young's moduli", "method": {"name": "small strains, starting from the crystal as relaxed in vdW-DF-cx", "program": "VASP 6.6.1", "run_in": "vdW-DF-cx", "as_run": ["VASP strained the relaxed crystal, in vdW-DF-cx."], "in_general": "The cell is strained slightly along each independent direction, its atoms are relaxed, and the elastic constants are read from the stresses, in the ground state's own method and magnetic order. The moduli are Hill's means for a dense polycrystal at 0 K. They say how a perfect crystal gives at first, and nothing of when it yields or breaks. Our DFT code, VASP or ABINIT gives the forces and stresses, and our own scripts fit the constants to them. Outside our DFT code they also relax the atoms, and they correct VASP's stress for its cutoff."}, "notes": ["VASP strained the relaxed crystal, in vdW-DF-cx."], "structure": {"cell": {"a": 3.282, "c": 5.085}, "sites": [["Sc", "2c", "1/3", "2/3", 0.25]], "relaxed_in": "vdW-DF-cx", "starting_structure": "a measured one from the Crystallography Open Database"}, "values": {"bulk_modulus_in_GPa": 57, "shear_modulus_in_GPa": 34, "Young's_modulus_in_GPa": 85}, "notes_on_the_results": {"notes": ["Elastic constants in GPa (atoms relaxed under strains of about 2%, x along a and y in the plane of a and b): C₁₁ = 106, C₁₂ = 39.1, C₁₃ = 29.3, C₃₃ = 106, C₄₄ = 31.7.", "A polycrystal, by Hill's mean: bulk modulus 57.0 GPa, shear modulus 34.0 GPa, Young's modulus 85.1 GPa, Poisson's ratio 0.25."]}, "run_times": {"this_calculation": ["The learned potential PET-OMat, finite-difference Hessian to precondition DFT's relaxation, 4 runs (2 atoms): 1 to 10 s each on 4 vCPUs (AMD EPYC), summing to 21 s.", "VASP, vdW-DF-cx relaxation in a fixed cell for the elastic constants, 4 runs (2 atoms, 10,000 k-points): from 47 s (1 step) to 9.2 min (3 steps) on 16 vCPUs, summing to 18 min.", "Together these used 4.7 vCPU-hours."]}}